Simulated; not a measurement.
{"formula": "PrPdZn", "space_group": "P-62m", "property": "Bader charges", "method": {"name": "r²SCAN, with Bader's analysis of the density", "program": "our DFT code", "known_error": "In our tests on ten compounds of lanthanides with 4f in the core, our DFT code's charge on the lanthanide was 0.03 to 0.08 e higher than VASP's, and no other element's differed by more."}, "notes": ["Sites are numbered by element in the order of the structure's list, and are given only where an element's atoms differ by 0.05 e or more.", "A Bader charge is not an oxidation state: in a salt it's usually smaller, and in an alloy it also counts how the atoms share the space.", "Our own script averages the atoms' charges, and gives any maximum of the density on a bond between two like atoms of a non-metal or metalloid to those atoms.", "Electrons between the atoms, as in an electride, count as an atom's unless the density has a maximum there.", "The remaining notes are on the crystal's structure and ground state.", "A real form can lie above another if it is made at high pressure or temperature. DFT can also misrank two forms, as r²SCAN puts rutile above anatase, and hcp Co above bcc.", "Pr is calculated as trivalent, with its 4f electrons held in the core, so their moment and levels are left out. Its PAW file is pslibrary's, regenerated with an added f projector that was set by agreement with VASP."], "caution": "The crystal's structure or ground state is in some doubt; see the notes after the results.", "structure": {"cell": {"a": 7.441, "c": 3.984}, "sites": [["Pr", "3f", 0.4101, 0, 0], ["Pd", "1a", 0, 0, 0], ["Pd", "2d", "1/3", "2/3", 0.5], ["Zn", "3g", 0.7617, 0, 0.5]], "relaxed_in": "r²SCAN", "starting_structure": "a calculated one from the Materials Project"}, "values": {"mean_charges_e": {"Pr": 1.45, "Pd": -1.26, "Zn": -0.19}, "charges_of_unlike_sites_e": {"Pd1": -1.08, "Pd2": -1.35}, "mean_basin_volumes_Å3": {"Pr": 20.9, "Pd": 24.3, "Zn": 18.5}}, "ground_state": {"method": "r²SCAN", "program": "our DFT code", "energy_above_hull_meV_per_atom": 15, "magnetic_order_without_4f_moments": "none"}, "notes_on_the_results": {"notes": ["The remaining notes are on the crystal's structure and ground state.", "The crystal lies 15 meV per atom above another structure of this formula, one built by analogy with a form of LaPdZn, in space group Pnma."]}, "run_times": {"this_property": ["Our DFT code, r²SCAN single point with Bader charges (9 atoms, 637 k-points): 40 s on 4 vCPUs (AMD EPYC)."]}}